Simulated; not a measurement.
{"formula": "CsLiN2H4S2O6", "space_group": "P-1", "property": "elastic stiffness", "method": {"name": "r²SCAN, from the stresses under strains of about 1% with the atoms relaxed, at 0 K", "program": "dft", "known_error": "In our tests of r²SCAN on semiconductors and insulators without moments, the bulk modulus was typically 6% from the measured one (167 crystals), and the shear modulus 4%, mostly too high (57)."}, "notes": ["The constants are the independent ones, in Voigt's notation, with x along a and y in the plane of a and b.", "The first three moduli are a polycrystal's, as Hill's means of Reuss's and Voigt's bounds, and they give the sound speeds and the Debye temperature. The hydrostatic bulk modulus is a single crystal's, in the limit of zero pressure. The minimum conductivity is Cahill's estimate of what vibrations alone would carry in the same solid fully disordered, at high temperature, and isn't the crystal's.", "An elastically stable crystal can still have unstable vibrations.", "The remaining notes are on the crystal's structure and ground state.", "The gap in r²SCAN is typically 20 to 30% too narrow, by our tests."], "structure": {"cell": {"a": 5.524, "b": 7.889, "c": 9.917, "alpha": 75.34, "beta": 76.34, "gamma": 87.4}, "sites": [["Cs", "2i", 0.1919, 0.2514, 0.0885], ["Li", "2i", 0.3537, 0.1123, 0.7092], ["N", "2i", 0.1352, 0.605, 0.3489], ["N", "2i", 0.1507, 0.8444, 0.5512], ["H", "2i", 0.0224, 0.4655, 0.6391], ["H", "2i", 0.1099, 0.7731, 0.4857], ["H", "2i", 0.1926, 0.9708, 0.4945], ["H", "2i", 0.2827, 0.5244, 0.3606], ["S", "2i", 0.1976, 0.7429, 0.1882], ["S", "2i", 0.3941, 0.7595, 0.6127], ["O", "2i", 0.0237, 0.1481, 0.8138], ["O", "2i", 0.2439, 0.6482, 0.0764], ["O", "2i", 0.3234, 0.5784, 0.6866], ["O", "2i", 0.3858, 0.2271, 0.507], ["O", "2i", 0.4173, 0.8417, 0.1849], ["O", "2i", 0.4265, 0.867, 0.708]], "relaxed_in": "r²SCAN", "starting_structure": "a measured one from the Crystallography Open Database"}, "values": {"bulk_modulus_GPa": 19.2, "shear_modulus_GPa": 9.6, "young_modulus_GPa": 24.7, "poisson_ratio": 0.29, "elastically_stable": true, "elastic_constants_GPa": {"C11": 47.8, "C12": 16.8, "C13": 15.9, "C22": 36.1, "C23": 10.7, "C33": 26.3, "C44": 6.1, "C55": 13.6, "C66": 12.8, "C14": 0.7, "C15": 1.9, "C16": -0.4, "C24": 2.6, "C25": 1.5, "C26": 2.1, "C34": 5.4, "C35": -2.3, "C36": 2.4, "C45": 0.6, "C46": 0.2, "C56": 0.8}, "density_g_per_cm3": 2.71, "hydrostatic_bulk_modulus_GPa": 16.6, "bulk_modulus_bounds_GPa": [16.6, 21.9], "shear_modulus_bounds_GPa": [8.3, 11.0], "universal_anisotropy_index": 1.9, "bulk_over_shear_modulus": 2.0, "young_moduli_along_x_y_z_GPa": [32.1, 28.4, 15.0], "linear_compressibilities_along_x_y_z_per_TPa": [1.22, 18.7, 40.3], "longitudinal_sound_speed_km_per_s": 3.44, "transverse_sound_speed_km_per_s": 1.88, "mean_sound_speed_km_per_s": 2.1, "debye_temperature_K": 268, "minimum_lattice_thermal_conductivity_W_per_m_K": 0.74}, "ground_state": {"method": "r²SCAN", "program": "dft", "energy_above_hull_meV_per_atom": 73, "magnetic_order": "none"}, "run_times": {"this_property": ["r²SCAN relaxation in a fixed cell for the elastic constants, 13 runs (32 atoms, 54 k-points): from 16 s (4 steps) to 63 s (8 steps) on 16 vCPUs, summing to 8.1 min."]}}